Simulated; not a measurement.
{"formula": "Cs3AuS2", "space_group": "R-3c", "property": "orbital make-up of the electronic states", "method": {"name": "r²SCAN+rVV10, with Löwdin's projections of the states", "program": "our DFT code", "known_error": "In our tests on 61 crystals, our DFT code and VASP agreed within 0.05 eV on a centre and 1 point on a share nine times in ten, but another choice of orbitals often changes a share by 10 to 60% of itself, and typically moves a centre by 0.1 eV, or by 0.3 for an early metal's d and 0.7 for a metal's p."}, "notes": ["Our DFT code projects the states on free atoms' orbitals, made orthogonal by Löwdin's method, and our own script averages over energy, so counts and shares are approximate.", "A shell's centre is the mean energy of the middle 80% of its filled states, over all its element's atoms, and its marks are the means around their 10% and 90% points. Its count includes its share of the bonds, so a formally empty shell has one too.", "Energies are from the valence-band top, and states are counted down to −12 eV, or −17 for Cs 5p and S 3p. A shell may have gaps between its marks, so its centre is a mean and needn't be a level. Weight in a distant band can pull a mark far out, and the centre too.", "The shares of the highest filled and the lowest empty state are means over any states that are degenerate with them. Those within 0.3 eV can differ, since a flatter band nearby can outweigh that state.", "The empty d shell of Cs isn't projected on, so the other atoms' shares take in part of that weight.", "These states are calculated without spin–orbit coupling, which would split Au 5d and Cs 5p.", "The remaining notes are on the crystal's structure and ground state.", "The gap in r²SCAN+rVV10 is typically 20 to 30% too narrow, by our tests."], "caution": "Some of these results are doubtful; see the notes after them.", "values": {"filled_shells": {"Cs 5p": {"electrons_per_atom": 6.0, "centre_eV": -8.53, "lower_mark_eV": -8.9, "upper_mark_eV": -8.2}, "Au 5d": {"electrons_per_atom": 9.6, "centre_eV": -3.25, "lower_mark_eV": -4.2, "upper_mark_eV": -1.8}, "S 3p": {"electrons_per_atom": 5.2, "centre_eV": -1.36, "lower_mark_eV": -4.1, "upper_mark_eV": -0.2}}, "shares_within_0.3_eV_of_the_valence_band_top_percent": {"S 3p": 77, "Au 5d": 17, "the rest": 7}, "shares_within_0.3_eV_of_the_conduction_band_bottom_percent": {"S 3p": 10, "Au 5d": 4, "the rest": 86}, "shares_of_the_highest_filled_state_percent": {"S 3p": 79, "Au 5d": 16, "the rest": 5}, "shares_of_the_lowest_empty_state_percent": {"Au 5d": 9, "S 3p": 9, "the rest": 82}}, "structure": {"cell": {"a": 9.405, "c": 18.465}, "sites": [["Cs", "18e", 0.2822, 0, 0.25], ["Au", "6b", 0, 0, 0], ["S", "12c", 0, 0, 0.1254]], "relaxed_in": "r²SCAN+rVV10", "starting_structure": "a calculated one, made by putting other elements into a structure from the Materials Project or the Crystallography Open Database and relaxing it with the learned potential PET-OMat"}, "ground_state": {"method": "r²SCAN+rVV10", "program": "our DFT code", "energy_above_hull_meV_per_atom": 0, "magnetic_order": "none"}, "notes_on_the_results": {"notes": ["The highest energy at which Cs 5p holds most of the states is −8.16 eV, and the next band begins 3.50 eV above that.", "The rest of the states lies in shells that aren't named, such as most elements' outer s, or in no orbital, as between the atoms. At the conduction-band bottom it is so large that the named shells are a poor description. Most metals' empty p shells aren't projected on, so their neighbours' counts and shares take in part of that weight."]}, "run_times": {"this_property": ["Our DFT code, r²SCAN+rVV10 single point with density of states (12 atoms, 4×4×4 k-mesh, 8×8×8 k-mesh for the density of states): 44 s on 16 vCPUs (Intel Xeon)."]}}